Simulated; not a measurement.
{"step": "chd* → cyclo[CH2CHCHCHCHCH]* + H*", "covered_by": "CH2CHCH2*, 3 in the cell, or 2.9 a nm²", "abbreviations": {"chd": "1,3-cyclohexadiene, C6H8"}, "face": "Ru(0001)", "about": "Part of a network of reactions for the thermal atomic layer deposition of Ru on itself. The slab was cut from the crystal at rev-vdW-DF2's lattice (a = 2.711, c = 4.276 Å), and is 6.4 Å thick, with its lowest 50% of atoms held. In rev-vdW-DF2's tests of this slab with Cl, CO and an adatom, a finer k-mesh than the energies' moved an energy of adsorption by up to 0.01 eV (0.5%), a wider cell (where the site was the same) by 0.01 eV (0.6%), and more held layers by 0.07 eV (3.3%), where the percentages are of those energies' mean size.", "method": "Plane-wave PAW DFT in our DFT code. rev-vdW-DF2 made the structures and vibrations, from starts that learned potentials proposed, and r²SCAN+rVV10, optB88-vdW and RPBE are single points on those structures. optB88-vdW is close kin to rev-vdW-DF2, so their agreement shows little. RPBE has no dispersion, so it binds large fragments too weakly, to the slab and to each other. A star marks what is adsorbed. Energies are electronic, with no zero-point energy unless they say so. PET-MAD ran with D3 dispersion. The slab is Ru64, with its lowest 32 atoms held, in a cell of 1.02 nm² by 22.5 Å, with a dipole correction. Its k-mesh is 2×2 shifted for structures and 3×3 shifted for energies, which are extrapolated from a Gaussian smearing of 0.2 eV. Each energy had a search for lower electronic states. rev-vdW-DF2's also tested for a magnet, and the other methods have spin only where it found one. In a bond or a structure the slab's atoms are marked (s) and the layer's (l), and z is from the slab's highest atom under the layer alone. Atoms count as bonded within 1.22 times the sum of their covalent radii plus 0.1 Å, and hollows of different stacking aren't told apart. Wavenumbers are with the slab held still, so by the reduced mass the stretch of a bond to one of its atoms is too low, by up to about half where that atom is much the lighter. The layer is held still too, so the stretch of a heavy atom's bond to one of its light atoms can be several times too low. The layer's copies are spectators, and whatever the equation names is added to them. Every structure has that same count, which stay whole on the slab but are arranged anew, and its energy is taken against the layer alone, as its own search arranged it, which needn't be the lowest way. What is added can squeeze the spectators into the rest of a small cell, which can cost more than on a wide face at this coverage. Only a metal atom that is added, bare or in a complex, may bond to spectators, and not if one of its ligands is their like. Any other bond to one counts as another species, and so as another step. Whether such a layer would form, or last at a process's temperature, isn't tested here. Each reactant and product is at its lowest found, in a cell of its own with the whole layer.", "the_layer_alone_in_rev-vdW-DF2": {"copies_by_their_bonds": {"C to 1 Ru (×3)": 2, "C to 1 Ru; C to 2 Ru (×2)": 1}}, "search": "The learned potential PET-MAD began 18 scans and 40 guesses with the bonds half made, tried tops in 80 further arrangements of the spectators, and refined the lowest. DFT tried 3 of its lowest paths, and a lower one may exist. Moves between sites, of the spectators too, are taken to be faster than the step.", "known_errors": ["Against 15 barriers of small molecules on Ru, Rh, Ir and NiAl, derived from measurements (three are those of functionals that match molecular beams, one of them RPBE), the mean absolute error was 0.41 eV (46% of the mean size) in rev-vdW-DF2, 0.50 (55%) in r²SCAN+rVV10, 0.35 (39%) in optB88-vdW and 0.16 (18%) in RPBE. On average rev-vdW-DF2 put the 7 from the gas 0.56 eV (77%) too low, the 5 splittings on the surface 0.29 eV (31%) too low and the 3 recombinations 0.28 eV (22%) too high. In rev-vdW-DF2, 29 differences between them of over 0.2 eV (0.87 on average) were 58% off, and 86% had the right sign. So rev-vdW-DF2 missed our pass mark (0.2 eV and 25%, with differences under 50% off and 85% right in sign). RPBE met it. Trends between faces are barely tested. No measured case had a halogen, a precursor or a large ligand, or was on Mo or a silicide.", "That check is of clean faces. Among spectators only two values were checked, water's binding among O on Ru and CO's barrier to burning among O on Rh (with 0.44 of a layer, against the measured 0.5), and the mean absolute error was 0.18 eV (20% of the mean size) in rev-vdW-DF2, 0.33 (37%) in r²SCAN+rVV10, 0.18 (21%) in optB88-vdW and 0.27 (30%) in RPBE. These are too few for a pass.", "A lower arrangement may exist. A fragment that is no step's reactant has seldom had such a start.", "Of 161 random states and tops on covered faces, a search twice as long from another seed found one lower by over 0.1 eV for 29 (18%), by 1.12 eV at most, and only a higher one for 25. It found one for 1 of the 2 that had none.", "In 14 random cases with no spin in the narrower cells, VASP's r²SCAN+rVV10 gave the saddles' heights over their two ends within 0.008 eV of this program's on average (1.0% of their mean size), and 0.04 eV at worst."], "outcome": "The top is a saddle that was converged on DFT's forces, with a negative curvature along its mode. DFT relaxations from its two sides gave the structures before and after it. Those could stop at 0.05 eV/Å, so either may be a shelf and no true minimum.", "top_above_the_reactants_eV": {"covered": {"rev-vdW-DF2": 0.21, "r²SCAN+rVV10": 0.19, "optB88-vdW": 0.29, "RPBE": 0.3, "range": "0.11 eV, 44% of their mean size (0.10 eV without RPBE)"}, "clean": {"rev-vdW-DF2": 0.02, "r²SCAN+rVV10": 0.02, "optB88-vdW": 0.09, "RPBE": 0.1}}, "top_above_the_free_molecule_eV": {"covered": {"rev-vdW-DF2": -1.55, "r²SCAN+rVV10": -1.92, "optB88-vdW": -1.28, "RPBE": 1.02, "range": "2.94 eV, 204% of their mean size (0.64 eV without RPBE)", "signs": "differ, but only by RPBE's"}, "clean": {"rev-vdW-DF2": -2.46, "r²SCAN+rVV10": -2.87, "optB88-vdW": -2.2, "RPBE": -0.62}}, "rise_of_the_top_from_the_clean_face_eV": {"rev-vdW-DF2": 0.91, "r²SCAN+rVV10": 0.95, "optB88-vdW": 0.92, "RPBE": 1.63, "range": "0.72 eV, 65% of their mean size (0.04 eV without RPBE)", "signs": "agree"}, "rates": {"about": "By transition-state theory, at kT/h over the highest in free energy of the top and the two sides, with no tunnelling, diffusion or count of equivalent paths. Where two fragments meet, a constant is per site, and is to be multiplied by both coverages. The adsorbate's atoms vibrate harmonically on a rigid slab, with imaginary modes and those under 50 cm⁻¹ raised to that, which understates the entropy of what is loosely bound. They leave out the layer's own vibrations and the entropy of its arrangements. The products apart have no energy here, so no rise to them is counted.", "°C": [200, 300, 400], "forward": {"rev-vdW-DF2_zero_point_change_to_the_top_eV": -0.11, "rev-vdW-DF2_prefactor_over_the_top_at_300_°C_per_s": "8.0e+12", "log10_rate_constant_per_s": {"rev-vdW-DF2": [11.8, 12.1, 12.2], "r²SCAN+rVV10": [11.9, 12.2, 12.3], "optB88-vdW": [10.9, 11.3, 11.6], "RPBE": [10.8, 11.2, 11.5], "range": [1.1, 1.0, 0.8], "range_without_RPBE": [1.0, 0.9, 0.7]}}, "from_the_gas": {"about": "Of an ideal gas that is trapped at every collision, and then either leaves or takes this step, on 15 sites a nm². It assumes a free way to where the path begins, which may be a ready hole in the layer, so the real chance may be orders of magnitude lower.", "collisions_per_site_and_s_at_10_Pa": [9000.0, 8200.0, 7600.0], "log10_chance_per_collision_if_the_way_in_is_free": {"rev-vdW-DF2": [0.0, 0.0, 0.0], "r²SCAN+rVV10": [0.0, 0.0, 0.0], "optB88-vdW": [0.0, 0.0, 0.0], "RPBE": [-15.5, -13.7, -12.4], "range": [15.5, 13.7, 12.4], "range_without_RPBE": [0.0, 0.0, 0.0]}}}, "in_rev-vdW-DF2": {"apart": {"chd*": "C to 1 Ru (×4)", "H*": "H to 3 Ru"}, "along_the_path": {"before": {"eV_against_the_top_on_the_structures_mesh": -0.06, "parting_C10–H12_Å": 1.19, "bonded": "C to 1 Ru (×4); H to 1 Ru; C to 2 Ru"}, "top": {"eV_against_the_top_on_the_structures_mesh": 0.0, "parting_C10–H12_Å": 1.43, "bonded": "C to 1 Ru (×5); H to 1 Ru"}, "after": {"eV_against_the_top_on_the_structures_mesh": -0.4, "parting_C10–H12_Å": 2.21, "bonded": "C to 1 Ru (×4); H to 3 Ru; C to 2 Ru"}}, "at_the_top": {"bonds_to_the_slab_Å": {"C1–Ru(s)": [2.13], "C3–Ru(s)": [2.33], "C5–Ru(s)": [2.19], "C10–Ru(s)": [2.28], "H12–Ru(s)": [1.71], "C13–Ru(s)": [2.35]}, "own_bonds_Å": {"C1–C3": 1.45, "C3–C5": 1.44, "C5–C7": 1.51, "C7–C10": 1.52, "C1–C13": 1.45, "C10–C13": 1.46}, "bader_charge_e": -0.48, "bader_charges_e": {"C1": -0.11, "C3": -0.14, "C5": -0.11, "C7": 0.06, "C10": -0.09, "C13": -0.13}, "work_function_eV": {"the_layer_alone": 3.92, "with_it": 3.67}, "wavenumbers_cm-1": "720i 128 139 191 207 283 308 411 487 512 526 574 622 711 764 800 840 849 911 922 942 983 1063 1089 1104 1138 1166 1251 1286 1324 1354 1375 1381 1412 1743 2845 2909 2918 2975 3051 3089 3109", "to_the_nearest_spectators_Å": ["H14–H(l) 1.73", "H2–H(l) 1.76", "H14–H(l) 1.97"], "structure_Å": "C1 0.00 0.00 2.04; H2 -0.82 -0.50 2.54; C3 1.30 -0.65 2.00; H4 1.33 -1.73 2.21; C5 2.49 0.13 2.21; H6 3.36 -0.41 2.56; C7 2.32 1.48 2.88; H8 3.25 2.07 2.79; H9 2.15 1.32 3.97; C10 1.14 2.26 2.32; H11 0.89 3.16 2.89; H12 1.84 3.01 1.33; C13 -0.03 1.45 2.00; H14 -1.00 1.87 2.26; Ru(s) -0.38 -0.06 -0.06; Ru(s) 2.37 -0.02 0.03; Ru(s) 0.95 2.32 0.05; H(l) -1.70 3.45 2.39; H(l) -1.21 -2.20 2.73; H(l) -2.49 0.64 2.63"}}, "notes": ["In RPBE the reactant lies above the free molecule at this structure, so barriers and rates from that state mean little there."], "doubts": ["The barrier to getting through the layer from the gas has no estimate here, and may be what limits this step."], "run_times": ["a search for a fragment's layers with the learned potential PET-MAD (136 atoms): 3,846 s on 16 vCPUs (AMD EPYC).", "anneals by molecular dynamics, and relaxations with a learned potential, and not DFT (88 atoms): 125 s on one shared H100.", "relaxations with a learned potential, and not DFT (88 atoms): 2 s on one shared H100.", "rev-vdW-DF2 relaxation of a slab in our DFT code, 4 runs (88 atoms): 64 to 194 s each on 16 vCPUs (AMD EPYC).", "rev-vdW-DF2 single point on a slab in our DFT code, with a search for lower electronic states, 4 runs (88 to 102 atoms): 33 to 490 s each on 16 vCPUs (AMD EPYC, Intel Xeon).", "a search for a fragment's poses with the learned potential PET-MAD (78 atoms): 195 s on 16 vCPUs (AMD EPYC).", "a search for a step's saddles with the learned potential PET-MAD, 2 runs (78 to 102 atoms): 578 to 1,087 s each on 16 vCPUs (AMD EPYC, Intel Xeon).", "a search for a fragment's poses among spectators with the learned potential PET-MAD (102 atoms): 491 s on 16 vCPUs (Intel Xeon).", "rev-vdW-DF2 search for a saddle and its ends in our DFT code, with the learned potential PET-MAD choosing the steps (102 atoms): 2,180 s on 16 vCPUs (Intel Xeon).", "r²SCAN+rVV10 single point on a slab in our DFT code, with a search for lower electronic states, 2 runs (88 to 102 atoms): 179 to 295 s each on 16 vCPUs (Intel Xeon).", "optB88-vdW single point on a slab in our DFT code, with a search for lower electronic states, 2 runs (88 to 102 atoms): 106 to 163 s each on 16 vCPUs (Intel Xeon).", "RPBE single point on a slab in our DFT code, with a search for lower electronic states, 2 runs (88 to 102 atoms): 37 to 78 s each on 16 vCPUs (AMD EPYC, Intel Xeon).", "rev-vdW-DF2 force constants of an adsorbate by finite differences in our DFT code, 3 runs (102 atoms): 446 to 1,672 s each on 16 vCPUs (AMD EPYC, Intel Xeon)."]}